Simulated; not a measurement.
{"material": "amorphous SiO₂/largely crystalline HfO₂ with an oxide layer of Ac, at 3.6×10¹⁴ cations/cm²", "family": "thinner and thicker dipole layers between amorphous silica and largely crystalline hafnia", "design": {"dopant": "Ac", "codopant": null, "share": 50, "cations": 4}, "added_cations_1e14_per_cm2": {"Ac": 3.63}, "method": "Learned potentials made this structure. NEP89 quenched the two films, and PET-MAD relaxed them, and then, with every mass set to 25 u, melted the middle of the stack at 5000 K, held it at 3200 K for 4.5 ps, cooled it to 1400 K in 9 ps and then to 100 K, and relaxed it. r²SCAN at 500 eV (PAW, Γ point, dipole correction) then relaxed it for up to 12 steps, towards 0.12 eV/Å. Atoms tagged 0 stayed where the potentials put them, and those tagged 2 moved as one body. The undoped stacks' and crystalline oxides' values were calculated beforehand in the DFT code, with the same PAW files. A threshold shift is the vacuum step of a blank, which is the same stack with a layer of HfO₂, less this stack's. The blank's layer has as many cations as this one. What HSE06 adds to the blank is taken from a blank with eight. No cell was tested for whether bonds still join the silica to the hafnia.", "check_against_measurements": "At this dose the method failed its check. With La, Al and Y, mean shifts from the blank were 0.165 V off, where predicting no shift gives 0.166, though the three came out in the measured order. From the stack with no layer, which wasn't the check's zero, they were 0.05 V off. The measured values were interpolated or scaled from other doses, and the other elements and quantities are unchecked at this one. No measured shift was compared for Ac.", "limits": "There is no silicon channel, gate metal or fixed charge, and the layer was put at the interface by hand. The potentials have no explicit long-range electrostatics. PET-MAD's energies favour large dipoles more than r²SCAN's do, so it probably exaggerates differences between layers. The slab's free faces can set its gap. The melt's height is fixed by an assumed volume for each oxide, which the added thickness mostly repeats.", "note": "This is one small glass. Its step scatters from glass to glass by 0.6 to 1.2 V, depending on the layer, so only the mean of many is a prediction. A state's shares are as the DFT code divides it among the atoms, and another division would give other shares.", "zero_of_the_shifts": "The blank only adds HfO₂ to HfO₂, which should shift nothing, yet its vacuum step lies 0.21 ± 0.05 V from that of the stack with no layer, for an unknown cause. So the zero of these shifts is unsure by about that much, and those from the blank were mostly more negative than the measured ones.", "threshold_shift_of_all_cells_V": {"mean": -0.321, "standard_error": 0.074, "cells": 128, "mean_from_the_stack_with_no_layer": -0.108}, "r2SCAN": {"vacuum_step_hafnia_less_silica_eV": -2.124, "slab_gap_eV": 3.993, "highest_filled_state_shares": {"Si": 0.02, "O": 0.93, "Hf": 0.01, "Ac": 0.04}, "lowest_empty_state_shares": {"Si": 0.0, "O": 0.4, "Hf": 0.6, "Ac": 0.0}, "threshold_shift_V": 1.522, "largest_force_left_eV_per_angstrom": 0.14, "dopants": {"Ac": {"effective_coordination_number": 5.09, "oxygen_bond_angstrom": 2.515, "share_of_its_oxygens_on_Si": 0.44, "share_of_its_oxygens_on_Hf": 0.61}}, "Si_O_Si_bridges": 42, "oxygens_on_one_Si": 12, "O_O_bonds": 0}, "structure_from_the_learned_potentials": {"cell_angstrom": [10.5, 10.5, 28.0], "elements": "Si Si O O O O O Si O O Si O O O Si O O O Si O O Si Si O O O O Si O O O O Si O Si O Si O Si O O O O O Si O Si Si Si O O Si Si O O O O O O Si O O O O O Si O Si Si O Si O O O O Hf O Hf Hf Hf O O O O O O Hf Hf Hf O O O Hf Hf Hf O O O O O Hf O O O O Hf Hf O O Hf O Hf O O O Hf Hf O O O Hf Hf O O Hf O Hf Hf O Hf O Hf O O O O O O O O O O O O O Ac O Ac Ac O O O Ac O", "tags": "0001110101000000110010010001101100011110110111111000000001011011000101102221221221121121121221121121222211112222121212121211112221221111111122221111111111", "positions_angstrom": [[7.484, 8.54, 6.148], [7.099, 0.85, 6.137], [1.597, 6.34, 5.806], [5.55, 2.255, 11.705], [5.514, 4.902, 12.11], [3.881, 1.178, 10.015], [4.735, 9.194, 8.815], [1.674, 7.792, 11.048], [6.748, 2.186, 5.27], [0.362, 0.613, 10.893], [2.865, 2.581, 6.273], [6.34, 3.605, 7.381], [8.898, 7.745, 6.195], [1.711, 3.65, 5.836], [1.023, 4.974, 6.448], [5.766, 0.5, 7.036], [4.347, 2.632, 18.97], [6.403, 7.164, 11.412], [5.43, 6.338, 5.912], [4.28, 2.982, 5.633], [8.1, 5.052, 11.81], [6.027, 9.98, 8.287], [9.657, 0.68, 7.967], [6.408, 0.715, 17.038], [5.428, 6.012, 7.527], [2.886, 7.628, 7.763], [1.308, 4.886, 8.05], [4.607, 3.636, 11.708], [1.632, 6.428, 10.182], [9.919, 5.189, 6.256], [6.372, 0.394, 9.637], [0.079, 5.091, 12.55], [6.574, 5.019, 8.164], [10.076, 2.051, 8.761], [5.82, 3.424, 5.84], [1.672, 2.711, 10.14], [5.289, 0.859, 10.791], [1.776, 2.985, 14.646], [2.997, 2.414, 18.108], [6.456, 7.503, 5.482], [3.491, 3.632, 12.867], [9.918, 5.073, 9.929], [7.07, 8.876, 7.696], [2.322, 7.585, 12.497], [6.704, 5.616, 11.226], [6.514, 4.94, 9.749], [9.6, 4.557, 11.436], [3.24, 3.644, 14.496], [9.864, 9.843, 10.686], [3.097, 2.569, 7.873], [2.08, 8.963, 5.677], [1.762, 10.338, 6.507], [2.645, 7.499, 6.158], [8.332, 1.097, 7.157], [2.472, 10.2, 7.951], [7.482, 9.965, 5.336], [10.321, 6.966, 8.206], [2.744, 8.746, 10.239], [4.007, 6.961, 5.469], [0.573, 5.845, 9.13], [3.084, 5.192, 15.152], [2.395, 1.121, 5.752], [9.381, 10.028, 9.124], [3.983, 3.736, 10.21], [0.201, 0.15, 6.836], [9.241, 6.435, 7.085], [7.943, 5.784, 7.776], [0.192, 2.103, 10.28], [3.154, 8.936, 8.685], [0.216, 8.478, 10.946], [3.133, 2.541, 9.488], [5.884, 4.93, 5.184], [5.638, 4.117, 20.799], [5.64, 7.617, 20.793], [8.166, 0.624, 20.994], [0.319, 7.444, 18.616], [8.163, 7.622, 20.99], [4.382, 0.617, 22.377], [7.993, 2.202, 17.48], [9.631, 4.119, 22.389], [2.912, 7.614, 20.984], [4.398, 5.632, 18.474], [3.49, 1.048, 17.403], [0.391, 0.63, 20.795], [0.856, 0.962, 16.811], [1.66, 5.835, 19.05], [4.383, 4.115, 22.382], [9.385, 9.771, 13.827], [5.282, 7.642, 18.577], [5.671, 2.369, 22.756], [4.451, 2.785, 15.138], [0.387, 4.117, 20.806], [9.632, 7.62, 22.378], [0.142, 2.222, 15.428], [0.442, 4.126, 18.449], [3.232, 2.363, 22.811], [1.104, 9.364, 18.93], [9.146, 8.042, 17.666], [0.423, 9.372, 22.74], [7.791, 9.749, 15.098], [1.8, 9.368, 21.272], [0.389, 7.616, 20.795], [2.916, 0.62, 20.986], [3.233, 9.365, 22.798], [9.639, 5.686, 18.57], [0.161, 0.683, 18.667], [5.776, 4.198, 18.779], [10.41, 0.863, 14.029], [8.482, 5.875, 22.81], [9.635, 0.621, 22.38], [5.642, 0.627, 20.797], [1.796, 2.367, 21.285], [1.352, 7.168, 16.873], [5.671, 9.368, 22.744], [4.37, 9.695, 14.673], [7.048, 5.87, 21.282], [5.232, 0.568, 18.712], [8.163, 4.12, 21.002], [8.744, 6.115, 15.501], [3.233, 5.87, 22.808], [8.101, 6.078, 17.26], [7.05, 9.372, 21.281], [1.676, 2.217, 19.12], [8.582, 2.176, 15.629], [7.69, 9.359, 17.107], [9.628, 2.564, 18.659], [4.38, 7.614, 22.372], [1.795, 5.864, 21.284], [8.484, 9.371, 22.808], [2.919, 5.86, 17.088], [0.422, 5.872, 22.756], [7.047, 2.371, 21.287], [0.157, 8.493, 14.445], [0.052, 4.06, 16.531], [8.878, 0.275, 17.934], [6.689, 9.392, 19.025], [6.813, 5.949, 19.181], [7.166, 4.138, 17.296], [6.646, 7.579, 17.077], [6.778, 2.308, 19.182], [8.484, 2.37, 22.816], [5.671, 5.869, 22.749], [0.423, 2.367, 22.759], [2.912, 4.116, 21.0], [2.5, 3.796, 17.463], [2.672, 9.477, 16.31], [3.99, 7.513, 16.901], [0.378, 6.142, 14.534], [5.795, 1.006, 14.405], [5.226, 10.294, 12.003], [4.185, 9.373, 18.646], [9.723, 2.932, 11.272], [4.655, 8.11, 12.68], [8.79, 9.819, 11.901]]}, "structure_after_r2SCAN": {"cell_angstrom": [10.5, 10.5, 28.0], "elements": "Si Si O O O O O Si O O Si O O O Si O O O Si O O Si Si O O O O Si O O O O Si O Si O Si O Si O O O O O Si O Si Si Si O O Si Si O O O O O O Si O O O O O Si O Si Si O Si O O O O Hf O Hf Hf Hf O O O O O O Hf Hf Hf O O O Hf Hf Hf O O O O O Hf O O O O Hf Hf O O Hf O Hf O O O Hf Hf O O O Hf Hf O O Hf O Hf Hf O Hf O Hf O O O O O O O O O O O O O Ac O Ac Ac O O O Ac O", "tags": "0001110101000000110010010001101100011110110111111000000001011011000101102221221221121121121221121121222211112222121212121211112221221111111122221111111111", "positions_angstrom": [[7.484, 8.54, 6.148], [7.099, 0.85, 6.137], [1.597, 6.34, 5.806], [5.667, 2.38, 11.536], [5.458, 5.017, 12.04], [3.921, 1.224, 9.988], [4.735, 9.194, 8.815], [1.676, 7.732, 11.021], [6.748, 2.186, 5.27], [0.398, 0.511, 10.801], [2.865, 2.581, 6.273], [6.34, 3.605, 7.381], [8.898, 7.745, 6.195], [1.711, 3.65, 5.836], [1.023, 4.974, 6.448], [5.766, 0.5, 7.036], [4.188, 2.584, 18.594], [6.597, 7.192, 11.384], [5.43, 6.338, 5.912], [4.28, 2.982, 5.633], [8.077, 4.912, 11.804], [6.027, 9.98, 8.287], [9.657, 0.68, 7.967], [6.265, 0.655, 16.743], [5.428, 6.012, 7.527], [2.886, 7.628, 7.763], [1.308, 4.886, 8.05], [4.646, 3.699, 11.598], [1.63, 6.366, 10.168], [9.919, 5.189, 6.256], [6.423, 0.435, 9.572], [0.115, 4.872, 12.459], [6.574, 5.019, 8.164], [10.076, 2.051, 8.761], [5.82, 3.424, 5.84], [1.678, 2.672, 10.16], [5.362, 0.955, 10.709], [1.744, 2.876, 14.421], [2.83, 2.36, 17.743], [6.456, 7.503, 5.482], [3.547, 3.515, 12.75], [9.88, 5.026, 9.895], [7.07, 8.876, 7.696], [2.25, 7.521, 12.494], [6.753, 5.628, 11.211], [6.523, 4.938, 9.744], [9.563, 4.424, 11.374], [3.175, 3.613, 14.352], [9.872, 9.764, 10.582], [3.097, 2.569, 7.873], [2.08, 8.963, 5.677], [1.762, 10.338, 6.507], [2.645, 7.499, 6.158], [8.332, 1.097, 7.157], [2.472, 10.2, 7.951], [7.482, 9.965, 5.336], [10.321, 6.966, 8.206], [2.768, 8.696, 10.245], [4.007, 6.961, 5.469], [0.545, 5.815, 9.127], [2.914, 5.176, 14.902], [2.395, 1.121, 5.752], [9.378, 9.975, 9.044], [3.965, 3.805, 10.129], [0.201, 0.15, 6.836], [9.241, 6.435, 7.085], [7.943, 5.784, 7.776], [0.211, 2.029, 10.267], [3.154, 8.936, 8.685], [0.216, 8.401, 10.862], [3.131, 2.566, 9.478], [5.884, 4.93, 5.184], [5.464, 4.054, 20.443], [5.467, 7.555, 20.436], [7.992, 0.561, 20.637], [0.141, 7.4, 18.276], [7.989, 7.559, 20.634], [4.208, 0.554, 22.02], [7.849, 2.127, 17.172], [9.458, 4.057, 22.032], [2.738, 7.551, 20.627], [4.247, 5.577, 18.173], [3.276, 0.948, 17.101], [0.217, 0.567, 20.439], [0.637, 0.966, 16.424], [1.498, 5.788, 18.732], [4.209, 4.052, 22.026], [9.314, 9.81, 13.641], [5.116, 7.59, 18.237], [5.498, 2.306, 22.4], [4.373, 2.874, 15.142], [0.214, 4.055, 20.449], [9.458, 7.558, 22.021], [-0.014, 2.283, 15.061], [0.269, 4.081, 18.096], [3.058, 2.3, 22.455], [0.939, 9.314, 18.586], [8.969, 7.995, 17.368], [0.25, 9.309, 22.383], [7.699, 9.736, 14.833], [1.626, 9.305, 20.916], [0.216, 7.553, 20.439], [2.742, 0.558, 20.63], [3.059, 9.302, 22.441], [9.48, 5.642, 18.226], [0.025, 0.629, 18.293], [5.631, 4.142, 18.414], [10.192, 0.985, 13.632], [8.308, 5.813, 22.454], [9.461, 0.559, 22.024], [5.469, 0.565, 20.441], [1.622, 2.305, 20.929], [1.188, 7.122, 16.569], [5.498, 9.306, 22.388], [4.271, 9.692, 14.409], [6.874, 5.807, 20.926], [5.027, 0.502, 18.372], [7.99, 4.058, 20.646], [8.618, 6.204, 15.152], [3.06, 5.808, 22.452], [7.95, 6.032, 16.884], [6.877, 9.309, 20.924], [1.526, 2.15, 18.778], [8.398, 2.152, 15.321], [7.527, 9.296, 16.811], [9.486, 2.511, 18.325], [4.207, 7.552, 22.016], [1.622, 5.802, 20.928], [8.311, 9.308, 22.452], [2.765, 5.834, 16.829], [0.248, 5.809, 22.4], [6.874, 2.309, 20.931], [0.231, 8.729, 14.37], [-0.136, 4.079, 16.184], [8.728, 0.211, 17.631], [6.534, 9.324, 18.7], [6.66, 5.885, 18.842], [7.047, 4.089, 16.962], [6.476, 7.518, 16.722], [6.618, 2.269, 18.85], [8.31, 2.307, 22.46], [5.498, 5.806, 22.392], [0.25, 2.304, 22.403], [2.738, 4.054, 20.643], [2.3, 3.757, 17.152], [2.398, 9.429, 15.844], [3.804, 7.492, 16.624], [0.329, 6.254, 14.252], [5.719, 1.082, 14.203], [5.314, 10.404, 11.917], [4.036, 9.305, 18.429], [9.663, 2.805, 11.211], [4.683, 8.163, 12.481], [8.746, 9.724, 11.73]]}, "run_times": ["melt and quench of 2 cells with the learned potential PET-MAD, 64 runs (154 atoms): 1,925 to 4,629 s each on 4 vCPUs (AMD EPYC, Intel Xeon).", "r²SCAN relaxation, 128 runs (154 atoms): 229 to 1,231 s each on 16 vCPUs (AMD EPYC, Intel Xeon).", "HSE06 single point, 4 runs (154 atoms): 626 to 1,275 s each on 16 vCPUs (AMD EPYC)."]}